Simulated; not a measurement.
{"formula": "Rb3Pr2AcTe6", "space_group": "C2/m", "property": "relaxed structure and formation energy", "method": {"name": "r²SCAN+rVV10", "program": "our DFT code", "known_error": "On compounds with a large volume per atom in our tests, it missed measured formation enthalpies by 0.06 eV per atom and volumes by 1.7% on average."}, "notes": ["A learned potential took the relaxation's first steps, and DFT finished it. No distortion of lower symmetry was looked for, except any that an order of spins or orbitals brings, so the crystal may be unstable against one.", "The values with spin–orbit coupling rest on a further run, with no atom moved. All the others leave it out. In our tests on six compounds, our DFT code and VASP differed by 0.01 eV per atom on average in the coupling's effect on the formation energy.", "The hull is built from a list of measured and predicted phases of these elements, in the same method. Most of those were relaxed by a learned potential and then loosely by DFT, which in a few left the potential's cell as it was.", "A label such as Rb1 counts that element's sites, in the structure's order.", "The formation energy is relative to bcc Rb, double hcp Pr, fcc Ac and trigonal Te.", "Our list of phases has no other structure of this formula, so none was compared.", "Pr is calculated as trivalent, with its 4f electrons held in the core, so their moment and levels are left out. Its PAW file is pslibrary's, regenerated with an added f projector that was set by agreement with VASP.", "Holding 4f in the core leaves false steps in formation energy from one lanthanide to the next. The energy above the hull mostly cancels these steps. A frozen 4f shell overstates the lanthanides' contraction. In our r²SCAN tests against measured cells, insulators' volumes were typically 2% too large with Pr or Nd and 1 to 2% too small with Dy to Tm, against 0.5% too large with Y, La or Lu.", "Actinium has no stable isotope, so this crystal is radioactive.", "The gap in r²SCAN+rVV10 is typically 20 to 30% too narrow, by our tests.", "With spin–orbit coupling a gap in r²SCAN+rVV10 is usually too narrow, so it needn't be nearer the real one than the gap without.", "Its values with spin–orbit coupling are our DFT code's without it, plus the changes that VASP finds in r²SCAN, since our DFT code can't add it with our PAW files that hold 4f electrons in the core."], "values": {"formation_energy_eV_per_atom": -1.7, "energy_above_hull_meV_per_atom": 3, "band_gap_eV": 1.76, "gap_is_direct": false, "least_direct_gap_eV": 2.16, "density_g_per_cm3": 5.22, "volume_Å3_per_atom": 40.61, "magnetic_order_without_4f_moments": "none", "formation_energy_with_spin_orbit_eV_per_atom": -1.683, "band_gap_with_spin_orbit_eV": 1.48, "least_direct_gap_with_spin_orbit_eV": 2.04, "dimensions_of_bonding": 3, "is_polar": false, "nearest_neighbours_Å": {"Pr–Te": 3.22, "Ac–Te": 3.32, "Rb–Te": 3.6}, "neighbours": {"Rb1": "6 Te (2 at 3.60 and 4 at 3.68 Å) [RbTe₆ octahedron, angles 79 to 101°]", "Rb2": "6 Te (2 at 3.61, 2 at 3.66 and 2 at 3.68 Å) [RbTe₆ octahedron, angles 79 to 101°]", "Pr": "6 Te (2 at 3.22 and 4 at 3.23 Å) [PrTe₆ octahedron, angles 86 to 92°]", "Ac": "6 Te at 3.32 Å [AcTe₆ octahedron, angles 86 to 94°]", "Te1": "2 Pr at 3.23 Å, 1 Ac at 3.32 Å and 3 Rb (1 at 3.60 and 2 at 3.66 Å)", "Te2": "2 Pr at 3.22 and 3.23 Å, 1 Ac at 3.32 Å and 3 Rb (1 at 3.61 and 2 at 3.68 Å)"}, "lowest_mixture_of_other_formulas": [{"formula": "RbPrTe2", "space_group": "R-3m", "share_of_atoms": 0.667, "formation_energy_eV_per_atom": -1.672, "structure_is_by_analogy": true}, {"formula": "RbAcTe2", "space_group": "R-3m", "share_of_atoms": 0.333, "formation_energy_eV_per_atom": -1.763, "structure_is_by_analogy": true}], "energy_above_that_mixture_meV_per_atom": 3}, "structure": {"cell": {"a": 8.161, "b": 14.136, "c": 8.876, "beta": 107.86}, "sites": [["Rb", "2a", 0, 0, 0], ["Rb", "4g", 0, 0.3358, 0], ["Pr", "4h", 0, 0.167, 0.5], ["Ac", "2d", 0, 0.5, 0.5], ["Te", "4i", 0.2276, 0, 0.7113], ["Te", "8j", 0.2422, 0.3287, 0.7122]], "relaxed_in": "r²SCAN+rVV10", "before_relaxation": {"source": "a calculated one from the Alexandria database", "space_group": "C2/m", "cell": {"a": 8.223, "b": 14.244, "c": 9.014, "beta": 107.72}, "sites": [["Rb", "2a", 0, 0, 0], ["Rb", "4g", 0, 0.335, 0], ["Pr", "4h", 0, 0.1669, 0.5], ["Ac", "2d", 0, 0.5, 0.5], ["Te", "4i", 0.2268, 0, 0.708], ["Te", "8j", 0.2408, 0.3288, 0.7084]]}}, "notes_on_the_results": {"notes": ["Through its 6 Te, Pr shares edges with 3 Pr and 3 Ac. Through its 6 Te, Ac shares edges with 6 Pr. That count leaves out Rb.", "No moments survive from a start with parallel spins.", "The band gap is indirect, from Γ to the zone-boundary point k = (0, 1, 0). The least direct gap lies at a point near k = (0.04, 0.89, −0.04). Here k is in the reciprocal axes of the conventional cell.", "In VASP's r²SCAN, the gap with spin–orbit coupling is 1.52 eV, against 1.80 eV without it. Its band edges weren't searched for again with spin–orbit coupling, so its gap with that may be too wide."]}, "run_times": {"relaxation_and_ground_state": ["The learned potential PET-OMat, first guess at the structure, which DFT may not use (12 atoms): 7 s on 4 vCPUs (AMD EPYC).", "Our DFT code, r²SCAN+rVV10 single point (12 atoms, 3×3×3 k-mesh, spin-polarised): 2.1 min on 4 vCPUs (Intel Xeon).", "Our DFT code, r²SCAN+rVV10 relaxation, 2 runs (12 atoms): 76 s (100 k-points, 2 steps) and 1.7 min (3×3×3 k-mesh, 6 steps) on 16 vCPUs (Intel Xeon).", "Our DFT code, r²SCAN+rVV10 single point with band energies, 3 runs (12 atoms, 3×3×3 k-mesh): from 26 s (bands at 45 k-points) to 33 s (bands at 65 k-points) on 16 vCPUs (Intel Xeon), summing to 85 s."]}}